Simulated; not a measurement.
{"property": "hyperfine couplings of a paramagnetic defect, as ESR and ENDOR would see them", "host": "rutile GeO₂", "formula": "GeO2", "defect": "As on a site of Ge next to a vacancy of Ge", "symbol": "As_Ge–v_Ge", "charge": -2, "spin_S": "1/2", "method": "Every coupling is calculated by DFT, and not measured, in the plane-wave PAW program VASP 6.6.1 (a patched build), with the tensors as in Szász, Hornos, Marsman and Gali (Phys. Rev. B 88, 075202). Each is under its method's name: the screened hybrid HSE06; DD-PBE0, an unscreened hybrid with a share of 1/ε∞ = 0.249 of exact exchange (with ε∞ from r²SCAN in our DFT code); the meta-GGA r²SCAN; or the GGA PBEsol. With less exact exchange a trapped carrier tends to spread further. The cell has 144 sites, on r²SCAN's lattice from our DFT code, with the Γ point alone, a cutoff of 400 eV and the PAW files As_GW, Ge_d_GW and O. The starting structure and the spin came from an earlier search over sites, shapes and spins, in r²SCAN and HSE06 in our DFT code. HSE06 relaxed it at that spin, aiming at forces under 0.05 eV/Å. Each method was then made self-consistent at that one structure and spin, from HSE06's orbitals. The contact term includes VASP's perturbative term for the core's polarisation at O, which VASP finds with a GGA's potential in every method. It leaves out the frozen core's polarisation at As and Ge. The calculation is scalar-relativistic, with no spin–orbit coupling, and so has no g shift and no orbital term. It has no vibrations either. Nuclear spins, moments and abundances are from EasySpin's table, after Stone (IAEA INDC(NDS)-0658 and 0650).", "lab_check": "For nuclei other than transition-metal guests' own, the method passed its check against 73 measured couplings of 45 centres: HSE06's median error in a coupling's size was 7%, with 65 within 30%. DD-PBE0's was 7%, r²SCAN's 10% and PBEsol's 19%. HSE06's median error in 16 measured quadrupole couplings' sizes was 8%, and 58 of 71 centres had the point group of their source's model. Signs weren't checked, and many of the measured values were read from abstracts or from others' tables. Another 8 measured centres have no finished calculation.", "known_error": "In tests in HSE06 on a few centres, the largest coupling of the atom with the most spin changed by up to 7% in a cell twice as large (5 centres, in SiC, AlN, Si₃N₄ and HfO₂), by up to 3% with a higher cutoff and finer grids (9 centres), and by under 1% when relaxed further (10). In the first two of those tests, weaker couplings changed by up to 11% and 6%. All of those were at the Γ point. For five more centres in smaller cells of InGaZnO₄, In₂O₃ and ZnO, three of them at a mean-value point, the higher cutoff and finer grids changed none by over 4%. In narrower gaps the spin reaches further, and the errors are larger: for Se⁺ in Si, in PBEsol, 512 sites on a mesh changed the nearest Si's coupling by about 20%, and a weaker one by over a factor of two. Each PAW file was tested on a few small radicals or free ions, against all-electron X2C in PySCF in the same functional, with the coupling's operator by our own code. Each isotope below has VASP's error in a for the worst test with s-like spin, and for the worst with pure p or d spin, whose a comes from polarisation alone, where there was such a test. Those errors are percentages of the all-electron HSE06 value, and a positive one lies on the side away from zero. With p or d spin, much of r²SCAN's and PBEsol's difference from HSE06 in a is this error in the core's treatment, so b and the atoms' spins compare the functionals more fairly. The field gradients weren't tested in that way. Quadrupole couplings of B, Zn, Ga, Ge and In may be somewhat off. Searching 61 defects again, with three times the random moves, found a lower state at 7 of their 183 stable charges (4%).", "definitions": "Couplings are for H = S·A·I, with the state's whole spin S, and include the sign of the isotope's magnetic moment. The isotropic part a is the contact term. The axial part b is half of the dipolar principal value of largest size, so an axial tensor has a + 2b along its axis and a − b across it. At g = 2, 28.0 MHz splits a line by 1 mT. Vzz is the electric field gradient's principal value of largest size, and η is |Vxx − Vyy|/|Vzz|. In the methods other than HSE06, b and Vzz are from the principal values whose axes lie nearest to HSE06's. An atom's spin is the net spin, in electrons, of all the space that is nearer to it than to any other atom, so a vacancy's is shared among its neighbours. The parts by angular momentum are those within its PAW sphere, which misses much of a diffuse orbital and can take in some of a neighbour's. Places are in Å from the defect's middle. They and the axes are in the Cartesian frame of the primitive cell below. A small v is a vacancy.", "structure_in_HSE06": {"in_words": "One As lies on a 6-fold site of Ge, with 6 O at 1.71 to 1.93 Å. A 6-fold site of Ge is empty, 2.74 Å from the As.", "atoms_as_element_x_y_z_spin": ["As 0.00 0.00 -1.37 0.00", "O 0.88 0.88 -0.19 0.00", "O -0.89 -0.89 -0.20 0.00", "O -1.33 1.34 -1.50 0.00", "O 1.34 -1.34 -1.50 0.00", "O -0.84 -0.84 -2.89 0.00", "O 0.84 0.84 -2.89 0.00", "O -0.91 -0.89 2.86 0.90", "O 1.40 -1.42 1.38 0.02", "O 0.91 0.91 2.90 0.00", "O -1.42 1.41 1.38 0.01"]}, "spin_on_all_atoms_by_element": {"HSE06": {"As": 0.0, "Ge": -0.02, "O": 1.02}, "DD-PBE0": {"As": 0.0, "Ge": -0.02, "O": 1.02}, "r²SCAN": {"As": 0.0, "Ge": -0.02, "O": 1.02}, "PBEsol": {"As": 0.0, "Ge": -0.02, "O": 1.02}}, "isotopes": {"⁷⁵As": {"I": "3/2", "γ/2π_MHz/T": 7.315, "Q_barn": 0.314, "natural_abundance_percent": 100.0, "tests_on_radicals": {"with s-like spin": {"all_electron_a_in_HSE06_MHz": 1127, "VASP's_error_percent": {"HSE06": 2, "r²SCAN": -3, "PBEsol": 3}}, "with pure p spin": {"all_electron_a_in_HSE06_MHz": -25.0, "VASP's_error_percent": {"HSE06": 43, "r²SCAN": 218, "PBEsol": -30}}, "VASP's_error_in_b_in_HSE06_percent": 1}}, "¹⁷O": {"I": "5/2", "γ/2π_MHz/T": -5.774, "Q_barn": -0.0256, "natural_abundance_percent": 0.038, "tests_on_radicals": {"with s-like spin": {"all_electron_a_in_HSE06_MHz": -275, "VASP's_error_percent": {"HSE06": 3, "r²SCAN": 15, "PBEsol": 6}}, "with pure p spin": {"all_electron_a_in_HSE06_MHz": -58.8, "VASP's_error_percent": {"HSE06": 5, "r²SCAN": 69, "PBEsol": 19}}, "VASP's_error_in_b_in_HSE06_percent": 2}}, "⁷³Ge": {"I": "9/2", "γ/2π_MHz/T": -1.49, "Q_barn": -0.19, "natural_abundance_percent": 7.73, "tests_on_radicals": {"with s-like spin": {"all_electron_a_in_HSE06_MHz": -209, "VASP's_error_percent": {"HSE06": -3, "r²SCAN": -4, "PBEsol": 0}}, "with pure p spin": {"all_electron_a_in_HSE06_MHz": -60.2, "VASP's_error_percent": {"HSE06": -12, "r²SCAN": -18, "PBEsol": 1}}, "VASP's_error_in_b_in_HSE06_percent": -1}}}, "about_the_shells": "No symmetry was imposed on the runs. The approximate point group has those of the crystal's operations that keep the nearby atoms within 0.07 Å (0.2 Å in a flexible network, if its bonds match), and the main spins and their couplings within 15%, in HSE06 or on a mesh if one was run. Spins and tensors are averaged over it, since the supercell and its k-point often have less symmetry than the defect. Where they split like nuclei by more than that, the group found is too low. A shell is the nuclei of one element that lie about as far from the defect's middle and whose principal values match within about 5% of the largest, by symmetry or by chance. Its values are their mean, and its place, neighbours and axis are those of one of them. Only the defect's own atoms, those with the most spin and the most strongly coupled are given, and none that lies nearly as close to the defect's image in the next cell. The values are for one frozen structure, whose spin can be gathered on fewer atoms than ESR finds. A real centre that hops or tunnels between like distortions shows their average, and one on another of the host's sites may differ.", "approximate_point_group": "C1", "shells": [{"nucleus": "⁷⁵As", "count": 1, "role": "the defect's own", "place_Å": "0.00 0.00 -1.37", "from_the_nearest_atom_with_the_most_spin_Å": 4.41, "neighbours": "6 O at 1.71 to 1.93 Å", "spin_on_each_atom": {"HSE06": 0.0, "DD-PBE0": 0.0, "r²SCAN": 0.0, "PBEsol": 0.0}, "isotropic_a_MHz": {"HSE06": -0.47, "DD-PBE0": -0.47, "r²SCAN": -1.33, "PBEsol": -3.46}, "axial_b_MHz": {"HSE06": 0.14, "DD-PBE0": 0.14, "r²SCAN": 0.13, "PBEsol": 0.13}, "principal_values_in_HSE06_MHz": [-0.63, -0.58, -0.2], "axis_of_b_in_HSE06": "-0.18 -0.19 0.96", "quadrupole_coupling_eQVzz/h_MHz": {"HSE06": 78.2, "DD-PBE0": 78.3, "r²SCAN": 72.1, "PBEsol": 67.4}, "η_in_HSE06": 0.85}, {"nucleus": "¹⁷O", "count": 1, "role": "the one with the most spin in HSE06", "place_Å": "-0.91 -0.89 2.86", "neighbours": "2 Ge at 1.91 to 1.92 Å", "spin_on_each_atom": {"HSE06": 0.895, "DD-PBE0": 0.896, "r²SCAN": 0.793, "PBEsol": 0.576}, "spin_in_its_sphere_in_HSE06": {"s": 0.013, "p": 0.717}, "isotropic_a_MHz": {"HSE06": -51.1, "DD-PBE0": -51.1, "r²SCAN": -95.6, "PBEsol": -20.3}, "core's_part_of_a_in_HSE06_MHz": 114, "axial_b_MHz": {"HSE06": -133, "DD-PBE0": -134, "r²SCAN": -120, "PBEsol": -84.8}, "principal_values_in_HSE06_MHz": [-318, 84.5, 80.3], "axis_of_b_in_HSE06": "0.73 -0.69 -0.06", "quadrupole_coupling_eQVzz/h_MHz": {"HSE06": -13.5, "DD-PBE0": -13.6, "r²SCAN": -11.3, "PBEsol": -6.1}, "η_in_HSE06": 0.86}, {"nucleus": "¹⁷O", "count": 1, "place_Å": "1.40 -1.42 1.38", "from_the_nearest_atom_with_the_most_spin_Å": 2.79, "neighbours": "2 Ge at 1.77 Å", "spin_on_each_atom": {"HSE06": 0.018, "DD-PBE0": 0.017, "r²SCAN": 0.036, "PBEsol": 0.057}, "spin_in_its_sphere_in_HSE06": {"s": 0.001, "p": 0.015}, "isotropic_a_MHz": {"HSE06": -7.49, "DD-PBE0": -7.5, "r²SCAN": -10.4, "PBEsol": -5.58}, "core's_part_of_a_in_HSE06_MHz": 2.44, "axial_b_MHz": {"HSE06": -3.3, "DD-PBE0": -3.27, "r²SCAN": -6.1, "PBEsol": -8.71}, "principal_values_in_HSE06_MHz": [-14.1, -4.24, -4.14], "axis_of_b_in_HSE06": "0.96 -0.01 -0.30", "quadrupole_coupling_eQVzz/h_MHz": {"HSE06": -6.96, "DD-PBE0": -6.97, "r²SCAN": -6.58, "PBEsol": -6.19}, "η_in_HSE06": 0.91}, {"nucleus": "¹⁷O", "count": 1, "place_Å": "-1.37 1.33 4.22", "from_the_nearest_atom_with_the_most_spin_Å": 2.65, "neighbours": "3 Ge at 1.87 to 1.92 Å", "spin_on_each_atom": {"HSE06": 0.018, "DD-PBE0": 0.018, "r²SCAN": 0.025, "PBEsol": 0.03}, "spin_in_its_sphere_in_HSE06": {"s": 0.001, "p": 0.017}, "isotropic_a_MHz": {"HSE06": -4.3, "DD-PBE0": -4.32, "r²SCAN": -3.88, "PBEsol": -0.15}, "core's_part_of_a_in_HSE06_MHz": 2.79, "axial_b_MHz": {"HSE06": -3.85, "DD-PBE0": -3.84, "r²SCAN": -4.86, "PBEsol": -5.42}, "principal_values_in_HSE06_MHz": [-12.0, -0.59, -0.31], "axis_of_b_in_HSE06": "0.10 0.92 0.38", "quadrupole_coupling_eQVzz/h_MHz": {"HSE06": 7.63, "DD-PBE0": 7.62, "r²SCAN": 7.28, "PBEsol": 7.0}, "η_in_HSE06": 0.13}, {"nucleus": "⁷³Ge", "count": 1, "place_Å": "-2.25 -2.26 2.79", "from_the_nearest_atom_with_the_most_spin_Å": 1.92, "neighbours": "6 O at 1.87 to 1.92 Å", "spin_on_each_atom": {"HSE06": -0.008, "DD-PBE0": -0.008, "r²SCAN": -0.009, "PBEsol": -0.006}, "spin_in_its_sphere_in_HSE06": {"s": -0.004, "p": -0.009, "d": -0.001}, "isotropic_a_MHz": {"HSE06": 11.1, "DD-PBE0": 10.9, "r²SCAN": 11.0, "PBEsol": 11.2}, "axial_b_MHz": {"HSE06": 0.28, "DD-PBE0": 0.27, "r²SCAN": 0.29, "PBEsol": 0.19}, "principal_values_in_HSE06_MHz": [11.6, 10.9, 10.7], "axis_of_b_in_HSE06": "0.70 0.71 0.11", "quadrupole_coupling_eQVzz/h_MHz": {"HSE06": 13.7, "DD-PBE0": 13.7, "r²SCAN": 11.6, "PBEsol": 9.73}, "η_in_HSE06": 0.18}, {"nucleus": "¹⁷O", "count": 1, "place_Å": "-1.42 1.41 1.38", "from_the_nearest_atom_with_the_most_spin_Å": 2.78, "neighbours": "2 Ge at 1.77 Å", "spin_on_each_atom": {"HSE06": 0.014, "DD-PBE0": 0.014, "r²SCAN": 0.03, "PBEsol": 0.052}, "spin_in_its_sphere_in_HSE06": {"s": 0.001, "p": 0.012}, "isotropic_a_MHz": {"HSE06": -5.72, "DD-PBE0": -5.69, "r²SCAN": -8.31, "PBEsol": -5.03}, "core's_part_of_a_in_HSE06_MHz": 1.96, "axial_b_MHz": {"HSE06": -2.72, "DD-PBE0": -2.69, "r²SCAN": -5.19, "PBEsol": -8.07}, "principal_values_in_HSE06_MHz": [-11.2, -3.05, -2.94], "axis_of_b_in_HSE06": "0.00 0.95 -0.31", "quadrupole_coupling_eQVzz/h_MHz": {"HSE06": -7.01, "DD-PBE0": -7.01, "r²SCAN": -6.65, "PBEsol": -6.23}, "η_in_HSE06": 0.9}, {"nucleus": "⁷³Ge", "count": 1, "place_Å": "0.08 0.08 4.18", "from_the_nearest_atom_with_the_most_spin_Å": 1.91, "neighbours": "6 O at 1.74 to 1.97 Å", "spin_on_each_atom": {"HSE06": -0.008, "DD-PBE0": -0.008, "r²SCAN": -0.009, "PBEsol": -0.007}, "spin_in_its_sphere_in_HSE06": {"s": -0.004, "p": -0.008, "d": -0.001}, "isotropic_a_MHz": {"HSE06": 10.2, "DD-PBE0": 10.1, "r²SCAN": 10.6, "PBEsol": 11.8}, "axial_b_MHz": {"HSE06": 0.34, "DD-PBE0": 0.34, "r²SCAN": 0.34, "PBEsol": 0.22}, "principal_values_in_HSE06_MHz": [10.9, 10.1, 9.75], "axis_of_b_in_HSE06": "0.64 0.64 0.42", "quadrupole_coupling_eQVzz/h_MHz": {"HSE06": 37.1, "DD-PBE0": 37.1, "r²SCAN": 33.6, "PBEsol": 29.7}, "η_in_HSE06": 0.22}, {"nucleus": "¹⁷O", "count": 1, "place_Å": "1.34 -1.37 4.22", "from_the_nearest_atom_with_the_most_spin_Å": 2.67, "neighbours": "3 Ge at 1.87 to 1.91 Å", "spin_on_each_atom": {"HSE06": 0.016, "DD-PBE0": 0.016, "r²SCAN": 0.021, "PBEsol": 0.028}, "spin_in_its_sphere_in_HSE06": {"s": 0.001, "p": 0.014}, "isotropic_a_MHz": {"HSE06": -3.4, "DD-PBE0": -3.4, "r²SCAN": -3.0, "PBEsol": 0.12}, "core's_part_of_a_in_HSE06_MHz": 2.37, "axial_b_MHz": {"HSE06": -3.35, "DD-PBE0": -3.33, "r²SCAN": -4.25, "PBEsol": -4.92}, "principal_values_in_HSE06_MHz": [-10.1, -0.17, 0.07], "axis_of_b_in_HSE06": "0.91 0.10 0.40", "quadrupole_coupling_eQVzz/h_MHz": {"HSE06": 7.65, "DD-PBE0": 7.64, "r²SCAN": 7.33, "PBEsol": 7.05}, "η_in_HSE06": 0.13}], "agreement_between_methods": {"about": "Each is against HSE06. The overlap is 1 − Σ|s − s′|/Σ(|s| + |s′|) over all atoms, and is 1 where their spins are the same. The counts and the mean are over the shells above that have a principal value of 5 MHz or more in HSE06, and the mean is of the changes' sizes, in the principal value whose axis lies nearest to that of HSE06's largest. DD-PBE0 has nearly HSE06's share of exact exchange in this host, so their agreement is little test.", "DD-PBE0": {"overlap_of_the_atoms'_spins": 1.0, "shells_with_the_same_sign_of_a": "7 of 7", "same_strongest_shell": true, "mean_change_in_the_largest_principal_value_percent": 1}, "r²SCAN": {"overlap_of_the_atoms'_spins": 0.89, "shells_with_the_same_sign_of_a": "7 of 7", "same_strongest_shell": true, "mean_change_in_the_largest_principal_value_percent": 23}, "PBEsol": {"overlap_of_the_atoms'_spins": 0.69, "shells_with_the_same_sign_of_a": "6 of 7", "same_strongest_shell": true, "mean_change_in_the_largest_principal_value_percent": 31}}, "host_crystal": {"space_group": "P4_2/mnm", "primitive_cell_Å": ["0.0000 0.0000 2.8701", "4.4116 0.0000 0.0000", "0.0000 4.4116 0.0000"], "supercell_matrix": [[3, 0, 2], [-3, 2, 0], [-3, 0, 2]], "nearest_image_Å": 12.3}, "run_times": ["a rough start in PBEsol or PBEsol+U, an HSE06 relaxation, and the couplings in HSE06 and then in the three other methods, in VASP (143 atoms): 6,394 s on 16 vCPUs (AMD EPYC)."]}